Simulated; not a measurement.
{"what": "The passage of one Mo atom through monolayer 1H-WSe₂ with no defect, at 4% biaxial tension.", "series": ["Metals through monolayer 1H-WSe₂ with no defect, at 4% biaxial tension (the metal changes)", "Mo through monolayer 1H-WSe₂ with no defect, under biaxial tension (the strain changes)"], "method": "Plane-wave PAW DFT in our DFT code, with a smooth cutoff about 450 eV, Gaussian smearing of 0.01 eV, a dipole correction and a search for lower electronic states at each minimum and top. Structures, and every value that names no other method, are from r²SCAN+rVV10 on Γ alone, at its own lattice constant. The values of HSE06+rVV10, rev-vdW-DF2, RPBE are single points at those structures, and not their own minima or saddles. HSE06's rVV10 has our DFT code's own fitted damping. RPBE has no dispersion. Each value under energies includes the change that r²SCAN+rVV10 gave on a Γ-centred 3×3 k-mesh. The periodic cell is neutral, with one guest, and the sheet free-standing, with no substrate, metal film or field. Energies are static, with no zero-point or thermal terms, and with collinear spin and no spin–orbit coupling.", "search": "The learned potential PET-MAD-S 1.6 proposed the structures: it dropped the atom on up to ten spots of each face (or of one, where they're alike) and put it at 16 random places in the sheet, all within 2.6 Å of the cell's middle, and relaxed 6 ways through, of which 3 had their minima relaxed in DFT. The minima and tops given here were then relaxed in r²SCAN+rVV10, with every atom free and the cell fixed, the tops by a climbing elastic band. The atom was also dropped on any of the usual sites that those lacked, and straight over the potential's best landing, in r²SCAN+rVV10 itself. The path is the lowest over all those hops, which may be joined through copies by symmetry. Hops that looked far lower than the highest weren't climbed. No path was tried on which the atom stays behind in place of one of the sheet's, so a lower route may exist.", "lab_check": "The barriers are unchecked, as we found no measured one for a metal's passage through a known opening. Against related measurements, mostly on supported sheets or bulk crystals, r²SCAN+rVV10 missed two of our marks. Taking a top under the free atom's energy plus 0.3 eV as passable, it gave 4 of 5 reported outcomes (3 of them inferred with DFT's help), but not the only one that was blocked, Au at bilayer silica. For K on graphene it gave a binding 46% (0.46 eV) stronger, and a height just over 7% lower, than those on graphite, against marks of 25% and 7%. It met our marks on 6 bond lengths in graphene's holes (1.2% off on average; 4 are EXAFS fits of N-doped carbon powders) and on adatoms' sites and magnetism (5 of 6 right, but not Co's site).", "known_errors": "The search can miss a lower path or minimum. A second one, with other random starts and twice the effort, moved 5 of 58 random cases' barriers by over 0.1 eV: one down by 0.4 eV (53%), and four up by 8 to 14%. Another learned potential led DFT to a barrier over 0.1 eV lower in 2 of 27 (by 4 to 5%), and to such a deeper minimum in 1 of 28 (by 7% of its binding). Cells about twice as large moved 10 barriers by 0.05 eV on average (1.5% of their mean, but 45% of the smallest), and their binding energies by up to 7%, though the cases that depend most on the k-mesh weren't among them. In 4 cases VASP, on the same structures, differed by up to 0.02 eV in the barrier (at most 8%) and up to 0.13 eV in the binding energy (29% of that one).", "definitions": "A minimum counts if the guest has pulled none of the sheet's atoms from its place, or else only where no other was found. A landing is the lowest such one that an atom dropped from that side relaxed into, which can lie within the sheet, or at which the proposed paths stopped at over 2.2 Å from the middle on that side, if the way from there has the same top. A barrier is the path's top over that landing, so it leaves out the energy to get away again afterwards. The binding energy is the free atom's and the empty sheet's, less that of the deepest minimum that counts, which needn't lie on the path. A height is over the sheet's middle plane, as that lies about the atom. The solid metal is bcc Mo.", "doubts": ["Some of these results are doubtful; see the notes after them."], "empty_sheet": {"cell": "W27Se54", "unstrained_lattice_constant_A": 3.299, "faces_are_alike": true, "widest_straight_channel_radius_to_the_nuclei_A": 1.98, "cell_moment_muB": {"r²SCAN+rVV10": 0.0, "HSE06+rVV10": 0.0, "rev-vdW-DF2": 0.0, "RPBE": 0.0}, "highest_filled_and_lowest_empty_level_from_the_upper_vacuum_eV": {"r²SCAN+rVV10": [-5.41, -4.29], "HSE06+rVV10": [-5.66, -4.18]}}, "free_atom_moment_muB": {"r²SCAN+rVV10": 6.0, "HSE06+rVV10": 6.0, "rev-vdW-DF2": 6.0, "RPBE": 6.0}, "outcome": "A trap lies on the path, out of which the atom has to climb about 2.7 eV in r²SCAN+rVV10, more than the barrier from above. A negative barrier means that those single points put the top's structure under the landing's, so that they show no barrier at that structure. In r²SCAN+rVV10 the cell's moment is 4 μB at the upper landing and 2 at the top, so the barrier assumes that the spin changes freely on the way. In its deepest minimum the guest has opened a bond of the sheet, and pushed one W 1.6 Å from its site. That minimum still counts, as each atom keeps at least half of its bonds.", "energies": {"barrier_from_above_eV": {"r²SCAN+rVV10": 0.28, "HSE06+rVV10": 0.47, "rev-vdW-DF2": -0.15, "RPBE": 0.13}, "binding_energy_eV": {"r²SCAN+rVV10": 3.27, "HSE06+rVV10": 3.76, "rev-vdW-DF2": 3.87, "RPBE": 2.5}, "top_over_the_free_atom_eV": {"r²SCAN+rVV10": -0.52, "HSE06+rVV10": -0.55, "rev-vdW-DF2": -1.17, "RPBE": -0.07}, "top_over_the_deepest_minimum_eV": {"r²SCAN+rVV10": 2.75, "HSE06+rVV10": 3.21, "rev-vdW-DF2": 2.7, "RPBE": 2.43}, "deepest_minimum_over_the_solid_metal_eV": {"r²SCAN+rVV10": 2.72}, "top_over_the_solid_metal_eV": {"r²SCAN+rVV10": 5.47}}, "agreement": {"barrier_from_above": "The 4 functionals span 0.62 eV (221% of r²SCAN+rVV10's value), and differ in sign.", "binding_energy": "The 4 functionals span 1.37 eV (42% of r²SCAN+rVV10's value), and agree on the sign.", "top_over_the_free_atom": "The 4 functionals span 1.10 eV (212% of r²SCAN+rVV10's value), and agree on the sign."}, "landing_from_above": {"height_A": 3.0, "nearest_neighbours_A": {"Se": [2.57, 2.57, 2.57], "W": [2.96]}, "guest_hirshfeld_moment_muB": 3.86, "guest_bader_charge_e": 0.74, "largest_move_of_a_sheet_atom_A": 0.15, "cell_moment_muB": {"r²SCAN+rVV10": 4.0, "HSE06+rVV10": 4.0, "rev-vdW-DF2": 4.0, "RPBE": 4.0}, "about_the_moments": "On the finer k-mesh r²SCAN+rVV10 gives the cell 4.22 μB, so these moments, and the splitting of any levels, come partly from the coarser one.", "highest_filled_and_lowest_empty_level_from_the_upper_vacuum_eV": {"r²SCAN+rVV10": [-4.13, -3.98], "HSE06+rVV10": [-4.23, -3.89]}}, "deepest_minimum": {"height_A": -0.0, "nearest_neighbours_A": {"Se": [2.54, 2.54, 2.61, 2.61, 2.69, 2.7], "W": [2.59, 2.6, 2.75]}, "guest_hirshfeld_moment_muB": 0.0, "guest_bader_charge_e": 0.87, "sheet_bonds_opened": ["Se–W from 2.56 to 4.06 Å", "Se–W from 2.56 to 4.06 Å"], "sheet_bonds_made": ["Se–W from 4.28 to 2.72 Å", "Se–W from 4.28 to 2.72 Å"], "largest_move_of_a_sheet_atom_A": 1.56, "cell_moment_muB": {"r²SCAN+rVV10": 0.0, "HSE06+rVV10": 0.0, "rev-vdW-DF2": 0.0, "RPBE": 0.0}, "highest_filled_and_lowest_empty_level_from_the_upper_vacuum_eV": {"r²SCAN+rVV10": [-4.87, -4.37], "HSE06+rVV10": [-5.18, -4.27]}}, "top_of_the_path": {"height_A": 1.93, "nearest_neighbours_A": {"W": [2.37], "Se": [2.39, 2.46, 2.53]}, "guest_hirshfeld_moment_muB": 1.72, "guest_bader_charge_e": 0.72, "sheet_bonds_opened": ["Se–W from 2.56 to 3.92 Å"], "largest_move_of_a_sheet_atom_A": 0.86, "cell_moment_muB": {"r²SCAN+rVV10": 2.0, "HSE06+rVV10": 2.0, "rev-vdW-DF2": 2.0, "RPBE": 2.0}, "highest_filled_and_lowest_empty_level_from_the_upper_vacuum_eV": {"r²SCAN+rVV10": [-4.76, -4.4], "HSE06+rVV10": [-5.01, -4.29]}, "energy_of_bending_the_sheet_alone_eV": 3.84}, "path": {"about": "From above to below, in r²SCAN+rVV10, without the finer mesh. Energies count from the landing from above, and the images' include the smearing's entropy.", "steps": [{"minimum_eV": 0.0, "height_A": 3.0, "nearest_neighbours_A": {"Se": [2.57, 2.57, 2.57], "W": [2.96]}}, {"hop": "climbed", "top_eV": 0.34, "images_height_A": [3.0, 2.54, 1.93, 1.73, 1.47], "images_eV": [0.0, 0.1, 0.34, -0.23, -0.48], "images_cell_moment_muB": [4.0, 4.0, 2.0, 2.0, 0.0]}, {"minimum_eV": -0.48, "height_A": 1.47, "nearest_neighbours_A": {"W": [2.3, 2.98, 2.98], "Se": [2.44, 2.44, 2.69, 2.8]}}, {"hop": "climbed", "top_eV": 0.1, "images_height_A": [1.47, 1.11, 0.89, 0.65, 0.2, -0.0], "images_eV": [-0.48, 0.13, -0.35, -1.15, -1.88, -2.41], "images_cell_moment_muB": [0, 0, 0, 0, 0, 0]}, {"minimum_eV": -2.41, "height_A": -0.0, "nearest_neighbours_A": {"Se": [2.54, 2.54, 2.61, 2.61, 2.69, 2.7], "W": [2.59, 2.6, 2.75]}}, {"hop": "climbed", "top_eV": -0.04, "images_height_A": [0.0, -0.5, -0.88, -1.04, -1.51, -1.47], "images_eV": [-2.41, -1.19, -1.03, -1.03, -0.02, -0.48], "images_cell_moment_muB": [0, 0, 0, 0, 0, 0]}, {"minimum_eV": -0.48, "height_A": -1.47, "nearest_neighbours_A": {"W": [2.3, 2.98, 2.98], "Se": [2.44, 2.44, 2.69, 2.8]}}, {"hop": "a copy of another by symmetry", "top_eV": 0.34, "images_height_A": [-1.47, -1.73, -1.93, -2.54, -3.0], "images_eV": [-0.48, -0.23, 0.34, 0.1, 0.0], "images_cell_moment_muB": [0.0, 2.0, 2.0, 4.0, 4.0]}, {"minimum_eV": 0.0, "height_A": -3.0, "nearest_neighbours_A": {"Se": [2.57, 2.57, 2.57], "W": [2.96]}}]}, "structures": {"about": "Cartesian positions in Å, from r²SCAN+rVV10, of the guest and of 24 of the sheet's atoms about its way.", "cell": [[15.44, 8.914, 0.0], [-15.44, 8.914, 0.0], [0.0, 0.0, 17.0]], "empty": ["W 3.43 1.98 0.00", "W 0.00 1.98 0.00", "Se 1.72 0.99 1.62", "Se 1.72 0.99 -1.62", "Se 0.00 3.96 1.62", "Se 0.00 3.96 -1.62", "W -3.43 -3.96 0.00", "Se -1.72 -4.95 1.62", "Se -1.72 -4.95 -1.62", "W 0.00 -3.96 0.00", "W -1.72 -0.99 0.00", "Se 0.00 -1.98 1.62", "Se 0.00 -1.98 -1.62", "W 1.72 -0.99 0.00", "Se 3.43 -1.98 1.62", "Se 3.43 -1.98 -1.62", "W -5.15 -0.99 0.00", "Se -3.43 -1.98 1.62", "Se -3.43 -1.98 -1.62", "Se -5.15 0.99 1.62", "Se -5.15 0.99 -1.62", "W -3.43 1.98 0.00", "Se -1.72 0.99 1.62", "Se -1.72 0.99 -1.62"], "landing_from_above": ["Mo -1.72 -0.99 3.10", "W 3.44 1.99 0.00", "W 0.06 2.01 0.02", "Se 1.75 1.01 1.64", "Se 1.73 1.00 -1.62", "Se 0.02 4.00 1.62", "Se 0.01 3.96 -1.62", "W -3.43 -4.03 0.02", "Se -1.72 -4.99 1.64", "Se -1.72 -4.97 -1.62", "W 0.00 -4.03 0.02", "W -1.72 -0.99 0.14", "Se 0.13 -2.06 1.66", "Se -0.02 -1.97 -1.52", "W 1.77 -0.96 0.02", "Se 3.47 -1.98 1.62", "Se 3.44 -1.98 -1.62", "W -5.20 -0.96 0.02", "Se -3.56 -2.06 1.66", "Se -3.41 -1.97 -1.52", "Se -5.18 1.01 1.64", "Se -5.16 1.00 -1.62", "W -3.49 2.01 0.02", "Se -1.72 1.14 1.66", "Se -1.72 0.97 -1.52"], "deepest_minimum": ["Mo -0.31 -0.17 0.00", "W 3.40 1.93 0.00", "W -0.02 2.41 0.00", "Se 1.61 0.90 1.56", "Se 1.61 0.90 -1.56", "Se 0.01 4.20 1.70", "Se 0.01 4.21 -1.71", "W -3.46 -4.08 0.00", "Se -1.70 -4.97 1.63", "Se -1.70 -4.97 -1.63", "W 0.06 -4.09 0.00", "W -3.06 -0.19 0.00", "Se 0.16 -2.09 1.60", "Se 0.16 -2.09 -1.60", "W 2.04 -1.29 0.00", "Se 3.63 -2.13 1.71", "Se 3.63 -2.13 -1.71", "W -5.44 -1.29 0.00", "Se -3.55 -2.08 1.61", "Se -3.55 -2.08 -1.62", "Se -5.00 0.89 1.56", "Se -5.00 0.89 -1.56", "W -3.38 2.39 0.00", "Se -1.70 1.28 1.66", "Se -1.70 1.28 -1.67"], "top_of_the_path": ["Mo -1.54 -0.67 2.02", "W 3.44 1.99 0.06", "W 0.04 2.07 0.20", "Se 1.78 1.01 1.75", "Se 1.67 1.00 -1.48", "Se 0.05 4.14 1.68", "Se 0.00 3.93 -1.54", "W -3.48 -4.02 -0.08", "Se -1.73 -4.98 1.55", "Se -1.72 -4.96 -1.69", "W 0.05 -4.03 -0.05", "W -1.82 -1.49 -0.18", "Se 0.34 -2.24 1.79", "Se 0.16 -2.00 -1.62", "W 1.85 -1.00 0.10", "Se 3.56 -2.03 1.67", "Se 3.47 -1.97 -1.60", "W -5.22 -0.99 0.02", "Se -3.59 -2.10 1.67", "Se -3.68 -2.05 -1.74", "Se -5.18 1.00 1.67", "Se -5.10 1.02 -1.55", "W -3.46 2.08 0.13", "Se -1.78 1.71 2.08", "Se -1.70 0.89 -1.31"]}, "notes_on_the_results": {"doubts": ["The finer k-mesh moved r²SCAN+rVV10's barrier from 0.34 to 0.28 eV, so it probably depends on the cell's size too. On that mesh the guest leaves a band partly filled, which at this coverage costs an energy that a lone atom wouldn't pay."]}, "run_times": ["relaxation with r²SCAN+rVV10 in our DFT code (3 atoms): 8 s on 8 vCPUs (AMD EPYC).", "starting structures, relaxed by the learned potential PET-MAD-S 1.6 (81 atoms): 47 s on 4 vCPUs (AMD EPYC).", "r²SCAN+rVV10 relaxations in our DFT code, with searches for lower electronic states, 15 runs (81 to 82 atoms): 143 to 1,440 s each on 16 vCPUs (AMD EPYC).", "a search for resting places and paths, by the learned potential PET-MAD-S 1.6 (82 atoms): 1,786 s on 8 vCPUs (AMD EPYC).", "r²SCAN+rVV10 climbing elastic band in our DFT code, with a search for lower electronic states at its top, 11 runs (82 atoms): 784 to 4,572 s each on 16 vCPUs (AMD EPYC, Intel Xeon).", "single points in our DFT code, with searches for lower electronic states, by r²SCAN+rVV10, rev-vdW-DF2, RPBE, 5 runs (1 to 82 atoms): 29 to 1,806 s each on 16 vCPUs (AMD EPYC).", "HSE06+rVV10 single point in our DFT code, started from r²SCAN+rVV10's, with searches for lower electronic states, 5 runs (1 to 82 atoms): 16 to 75 s each on one H200.", "single points in our DFT code, with searches for lower electronic states, by r²SCAN+rVV10 (81 atoms): 291 s on 16 vCPUs (AMD EPYC).", "r²SCAN+rVV10 relaxation of the solid metal in our DFT code (1 atoms): 9 s on 8 vCPUs (AMD EPYC)."]}